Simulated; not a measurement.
{"formula": "Cs4AgBr2Cl", "space_group": "P2/m", "property": "refractive index and optical absorption", "method": {"name": "r²SCAN+rVV10 by independent particles, moved to HSE06's gap, without excitons, local fields, phonons or spin–orbit coupling", "program": "dft", "known_error": "In our tests on 54 crystals with direct gaps over 1.2 eV, it missed the refractive index measured below the gap by 3% on average, while Abbe numbers were about a quarter too high, and absorption near the edge was often only half the measured."}, "notes": ["The onsets share the error of HSE06's gap. In our tests on 80 compounds of Cu or Ag, HSE06 missed the measured gap by 0.35 eV on average, and was usually too narrow.", "Coordinates of k are in the reciprocal axes of the conventional cell.", "The remaining notes are on the crystal's structure and ground state.", "r²SCAN+rVV10 puts Cu's and Ag's filled d levels too high, so such a compound's gap is typically 1 to 2 eV too narrow, and can close."], "structure": {"cell": {"a": 8.823, "b": 5.07, "c": 8.828, "beta": 109.22}, "sites": [["Cs", "2m", 0.244, 0, 0.7396], ["Cs", "2n", 0.2513, 0.5, 0.2602], ["Ag", "1a", 0, 0, 0], ["Br", "1e", 0.5, 0.5, 0], ["Br", "1g", 0.5, 0, 0.5], ["Cl", "1f", 0, 0.5, 0.5]], "relaxed_in": "r²SCAN+rVV10", "starting_structure": "a calculated one from the Alexandria database"}, "values": {"refractive_index_at_long_wavelengths": 1.8, "electronic_permittivity": 3.22, "refractive_index_at_589_nm": 1.94, "refractive_index_at_589_nm_by_polarisation": {"at 16° from a": 1.91, "at 35° from c": 1.92, "along b": 2.0}, "birefringence_at_long_wavelengths": 0.02, "birefringence_at_589_nm": 0.086, "abbe_number": null, "onset_of_direct_absorption_at_1_per_μm_eV": 2.71, "onset_above_band_gap_eV": 0.1, "onset_of_direct_absorption_at_10_per_μm_eV": 2.77, "direct_absorption_at_589_nm_per_μm": 0, "efficiency_of_an_ideal_solar_cell_0.5_μm_thick_by_direct_absorption_percent": 8.1}, "ground_state": {"method": "r²SCAN+rVV10", "program": "dft", "energy_above_hull_meV_per_atom": 101, "magnetic_order": "none"}, "notes_on_the_results": {"notes": ["Every transition is moved up by 0.28 eV, which makes the least direct gap 2.71 eV, as in HSE06. The band gap in HSE06 is 2.61 eV, and without phonons nothing is absorbed between the two.", "The transition across r²SCAN+rVV10's least direct gap, at the zone-boundary point k = (0, 0.5, 0.5), is allowed: its Kane energy 2|p|²/m is 1.48 eV, as a mean over polarisations.", "Some polarisation reaches 1 per μm at 2.71 eV, and at 2.97 eV all of them do, a spread of 0.26 eV. The first polarisation lies along b and the last at 22° from c, 90° apart.", "Up to 10 eV, the mean ε₂, smoothed by 0.1 eV, has peaks of 4.7 at 3.5 eV and 2.0 at 6.0 eV.", "The mean index rises by 0.2287 from 656 to 486 nm, for an Abbe number of 4.1, which doesn't count, since the crystal absorbs at or near those wavelengths.", "Sunlight (AM1.5G) offers 4.9 mA/cm² above the band gap of 2.61 eV, of which a film 500 nm thick on a mirror, with no reflection at its front, absorbs 3.8 by direct transitions. With only the radiative loss of a perfect absorber with that gap, a film's efficiency would be 8.1%."]}, "run_times": {"this_property": ["HSE06 single point with band energies (8 atoms, 45 k-points, bands at 7 k-points): 28 s on 16 vCPUs (Intel Xeon).", "r²SCAN+rVV10 single point with independent-particle optics (8 atoms, 54 k-points, 100 bands, k·p interpolation between the k-points): 72 s on 4 vCPUs (Intel Xeon).", "r²SCAN+rVV10 single point with independent-particle optics (8 atoms, 54 k-points, 1 k-point for the optics, 20 empty bands): 37 s on 4 vCPUs (Intel Xeon).", "Together these used 15 vCPU-minutes."]}}